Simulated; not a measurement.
{"formula": "Li2Mg3H8", "space_group": "Cmce", "property": "spin–orbit splittings at the band edges", "method": {"name": "r²SCAN with spin–orbit coupling", "program": "dft", "known_error": "In our tests on 11 semiconductors with no atom heavier than tellurium, r²SCAN's split-off energies were typically 5% under the measured ones (in Carrier and Wei, arXiv:cond-mat/0403409), while its gaps are usually too narrow, and its spin splittings have had only one test against measurement (Sakano et al., arXiv:1205.3005)."}, "notes": ["The bands, and so the gap, were made self-consistent with spin–orbit coupling, with no atom moved.", "The crystal has an inversion, which with time reversal keeps every level twofold, so no band's spins are split.", "Coordinates of k are in the reciprocal axes of the conventional cell.", "The remaining notes are on the crystal's structure and ground state.", "The gap in r²SCAN is typically 20 to 30% too narrow, by our tests."], "structure": {"cell": {"a": 5.934, "b": 11.318, "c": 8.172}, "sites": [["Li", "8f", 0, 0.1192, 0.391], ["Mg", "4a", 0, 0, 0], ["Mg", "8e", 0.25, 0.3546, 0.25], ["H", "8f", 0, 0.0176, 0.7601], ["H", "8f", 0, 0.2506, 0.2549], ["H", "16g", 0.2407, 0.1158, 0.9812]], "relaxed_in": "r²SCAN", "starting_structure": "a calculated one from the Alexandria database"}, "values": {"r²SCAN_gap_without_the_coupling_eV": 3.72, "r²SCAN_gap_with_the_coupling_eV": 3.72, "valence_top_at": "zone-boundary point k = (0, 1, 0)", "conduction_bottom_at": "zone-boundary point k = (0, 1, 0)", "valence_spin_splitting_meV": 0, "valence_spin_splitting_coefficient_α_eV_Å": 0, "conduction_spin_splitting_meV": 0, "conduction_spin_splitting_coefficient_α_eV_Å": 0}, "ground_state": {"method": "r²SCAN", "program": "dft", "energy_above_hull_meV_per_atom": 36, "magnetic_order": "none"}, "notes_on_the_results": {"notes": ["Without the coupling, neither edge is a threefold level that lies clear of the other bands, so no split-off energy is given."]}, "run_times": {"this_property": ["r²SCAN+SOC single point with band energies (26 atoms, 45 k-points, with a search for the band edges over many further k-points): 11 s on 16 vCPUs (AMD EPYC)."]}}